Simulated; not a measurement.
{"property": "hyperfine couplings of a paramagnetic defect, as ESR and ENDOR would see them", "host": "α-Al₂O₃", "formula": "Al2O3", "defect": "F on a site of O next to Y on a site of Al", "symbol": "F_O–Y_Al", "charge": 0, "spin_S": "1/2", "method": "Every coupling is calculated by DFT, and not measured, in the plane-wave PAW program VASP 6.6.1 (a patched build), with the tensors as in Szász, Hornos, Marsman and Gali (Phys. Rev. B 88, 075202). Each is under its method's name: the screened hybrid HSE06; DD-PBE0, an unscreened hybrid with a share of 1/ε∞ = 0.322 of exact exchange (with ε∞ from r²SCAN in our DFT code); the meta-GGA r²SCAN; or the GGA PBEsol. With less exact exchange a trapped carrier tends to spread further. The cell has 190 sites, on r²SCAN's lattice from our DFT code, with the Γ point alone, a cutoff of 400 eV and the PAW files Al_GW, F, O and Y_sv. The starting structure and the spin came from an earlier search over sites, shapes and spins, in r²SCAN and HSE06 in our DFT code. HSE06 relaxed it at that spin, aiming at forces under 0.05 eV/Å. Each method was then made self-consistent at that one structure and spin, from HSE06's orbitals. The contact term includes VASP's perturbative term for the core's polarisation at F and O, which VASP finds with a GGA's potential in every method. It leaves out the frozen core's polarisation at Al and Y. The calculation is scalar-relativistic, with no spin–orbit coupling, and so has no g shift and no orbital term. It has no vibrations either. Nuclear spins, moments and abundances are from EasySpin's table, after Stone (IAEA INDC(NDS)-0658 and 0650).", "lab_check": "Couplings of a host's own d metal, or of a guest like it, with spin in its d shell are hardly checked, and may be as poor as those of other transition metals. For transition-metal guests' own nuclei, the method missed its check against 28 measured couplings: HSE06's median error in a coupling's size was 39%, with 8 within 30%. DD-PBE0's was 39%, r²SCAN's 51% and PBEsol's 48%. Even the 16 d³ and d⁵ ions of V to Fe, which have little orbital moment, were all too small in size in HSE06, by 30 to 57%. The 5 d⁷ and d⁸ ions of Co, Ni and Cu, whose orbital term is left out, were all too large, by 15 to 216%. For nuclei other than transition-metal guests' own, the method passed its check against 73 measured couplings of 45 centres: HSE06's median error in a coupling's size was 7%, with 65 within 30%. DD-PBE0's was 7%, r²SCAN's 10% and PBEsol's 19%. HSE06's median error in 16 measured quadrupole couplings' sizes was 8%, and 58 of 71 centres had the point group of their source's model. Signs weren't checked, and many of the measured values were read from abstracts or from others' tables. Another 8 measured centres have no finished calculation.", "known_error": "In tests in HSE06 on a few centres, the largest coupling of the atom with the most spin changed by up to 7% in a cell twice as large (5 centres, in SiC, AlN, Si₃N₄ and HfO₂), by up to 3% with a higher cutoff and finer grids (9 centres), and by under 1% when relaxed further (10). In the first two of those tests, weaker couplings changed by up to 11% and 6%. All of those were at the Γ point. For five more centres in smaller cells of InGaZnO₄, In₂O₃ and ZnO, three of them at a mean-value point, the higher cutoff and finer grids changed none by over 4%. In narrower gaps the spin reaches further, and the errors are larger: for Se⁺ in Si, in PBEsol, 512 sites on a mesh changed the nearest Si's coupling by about 20%, and a weaker one by over a factor of two. Each PAW file was tested on a few small radicals or free ions, against all-electron X2C in PySCF in the same functional, with the coupling's operator by our own code. Each isotope below has VASP's error in a for the worst test with s-like spin, and for the worst with pure p or d spin, whose a comes from polarisation alone, where there was such a test. Those errors are percentages of the all-electron HSE06 value, and a positive one lies on the side away from zero. With p or d spin, much of r²SCAN's and PBEsol's difference from HSE06 in a is this error in the core's treatment, so b and the atoms' spins compare the functionals more fairly. The field gradients weren't tested in that way. Quadrupole couplings of B, Zn, Ga, Ge and In may be somewhat off. Searching 61 defects again, with three times the random moves, found a lower state at 7 of their 183 stable charges (4%).", "definitions": "Couplings are for H = S·A·I, with the state's whole spin S, and include the sign of the isotope's magnetic moment. The isotropic part a is the contact term. The axial part b is half of the dipolar principal value of largest size, so an axial tensor has a + 2b along its axis and a − b across it. At g = 2, 28.0 MHz splits a line by 1 mT. Vzz is the electric field gradient's principal value of largest size, and η is |Vxx − Vyy|/|Vzz|. In the methods other than HSE06, b and Vzz are from the principal values whose axes lie nearest to HSE06's. An atom's spin is the net spin, in electrons, of all the space that is nearer to it than to any other atom, so a vacancy's is shared among its neighbours. The parts by angular momentum are those within its PAW sphere, which misses much of a diffuse orbital and can take in some of a neighbour's. Places are in Å from the defect's middle. They and the axes are in the Cartesian frame of the primitive cell below. A small v is a vacancy.", "notes": ["In the search this charge was never the lowest, at any Fermi level in the gap, so it would be seen only out of equilibrium, as after light or irradiation.", "Spin lies in the d shell of Y. Except in high-spin d⁵ and octahedral d³, the missing orbital term can change its couplings by up to a factor of three, or even their sign.", "The quadrupole coupling of Al may be somewhat too small, through its PAW file."], "structure_in_HSE06": {"in_words": "One F lies 0.55 Å from a 4-fold site of O, with 2 Al at 1.72 to 1.86 Å and 1 Y at 2.12 Å. One Y lies on a 6-fold site of Al, with 6 O at 2.08 to 2.97 Å and 1 F at 2.12 Å. Those two atoms are 2.12 Å apart.", "atoms_as_element_x_y_z_spin": ["F -0.34 -0.83 0.57 0.11", "Y 0.34 0.83 -0.57 0.31", "Al 0.67 -2.09 1.15 0.00", "Al -1.91 -0.57 1.54 0.00", "O -0.37 2.64 0.18 0.01", "O 2.37 0.71 0.20 0.02", "O -1.06 0.91 -2.29 0.07", "O 1.31 -0.43 -2.13 0.02", "O -0.95 -1.94 2.43 0.00", "O 1.22 2.23 -2.13 0.01", "O 1.30 -0.67 2.36 0.00", "O -2.58 -1.75 0.16 0.01", "Al -1.92 -0.47 -1.39 0.30", "O -1.11 0.96 2.26 0.00", "O -0.20 -3.39 0.18 0.00"]}, "spin_on_all_atoms_by_element": {"HSE06": {"Al": 0.33, "F": 0.11, "O": 0.24, "Y": 0.31}, "DD-PBE0": {"Al": 0.33, "F": 0.12, "O": 0.24, "Y": 0.31}, "r²SCAN": {"Al": 0.33, "F": 0.11, "O": 0.24, "Y": 0.31}, "PBEsol": {"Al": 0.33, "F": 0.11, "O": 0.27, "Y": 0.29}}, "isotopes": {"¹⁹F": {"I": "1/2", "γ/2π_MHz/T": 40.078, "natural_abundance_percent": 100.0, "tests_on_radicals": {"with s-like spin": {"all_electron_a_in_HSE06_MHz": 999, "VASP's_error_percent": {"HSE06": -1, "r²SCAN": 7, "PBEsol": 0}}, "with pure p spin": {"all_electron_a_in_HSE06_MHz": 153, "VASP's_error_percent": {"HSE06": 32, "r²SCAN": 205, "PBEsol": 59}}, "VASP's_error_in_b_in_HSE06_percent": 1}}, "⁸⁹Y": {"I": "1/2", "γ/2π_MHz/T": -2.095, "natural_abundance_percent": 100.0, "tests_on_radicals": {"with pure d spin": "none", "with s-like spin": {"all_electron_a_in_HSE06_MHz": -782, "VASP's_error_percent": {"HSE06": 3, "r²SCAN": 4, "PBEsol": 3}}, "VASP's_error_in_b_in_HSE06_percent": 8}}, "²⁷Al": {"I": "5/2", "γ/2π_MHz/T": 11.103, "Q_barn": 0.1466, "natural_abundance_percent": 100.0, "tests_on_radicals": {"with s-like spin": {"all_electron_a_in_HSE06_MHz": 640, "VASP's_error_percent": {"HSE06": -1, "r²SCAN": -5, "PBEsol": 0}}, "with pure p spin": {"all_electron_a_in_HSE06_MHz": -118, "VASP's_error_percent": {"HSE06": 4, "r²SCAN": 11, "PBEsol": -4}}, "VASP's_error_in_b_in_HSE06_percent": 0}}, "¹⁷O": {"I": "5/2", "γ/2π_MHz/T": -5.774, "Q_barn": -0.0256, "natural_abundance_percent": 0.038, "tests_on_radicals": {"with s-like spin": {"all_electron_a_in_HSE06_MHz": -275, "VASP's_error_percent": {"HSE06": 3, "r²SCAN": 15, "PBEsol": 6}}, "with pure p spin": {"all_electron_a_in_HSE06_MHz": -58.8, "VASP's_error_percent": {"HSE06": 5, "r²SCAN": 69, "PBEsol": 19}}, "VASP's_error_in_b_in_HSE06_percent": 2}}}, "about_the_shells": "No symmetry was imposed on the runs. The approximate point group has those of the crystal's operations that keep the nearby atoms within 0.07 Å (0.2 Å in a flexible network, if its bonds match), and the main spins and their couplings within 15%, in HSE06 or on a mesh if one was run. Spins and tensors are averaged over it, since the supercell and its k-point often have less symmetry than the defect. Where they split like nuclei by more than that, the group found is too low. A shell is the nuclei of one element that lie about as far from the defect's middle and whose principal values match within about 5% of the largest, by symmetry or by chance. Its values are their mean, and its place, neighbours and axis are those of one of them. Only the defect's own atoms, those with the most spin and the most strongly coupled are given, and none that lies nearly as close to the defect's image in the next cell. The values are for one frozen structure, whose spin can be gathered on fewer atoms than ESR finds. A real centre that hops or tunnels between like distortions shows their average, and one on another of the host's sites may differ.", "approximate_point_group": "C1", "shells": [{"nucleus": "¹⁹F", "count": 1, "role": "the defect's own", "place_Å": "-0.34 -0.83 0.57", "from_the_nearest_atom_with_the_most_spin_Å": 2.12, "neighbours": "2 Al at 1.72 to 1.86 Å and 1 Y at 2.12 Å", "spin_on_each_atom": {"HSE06": 0.114, "DD-PBE0": 0.115, "r²SCAN": 0.113, "PBEsol": 0.108}, "spin_in_its_sphere_in_HSE06": {"s": 0.005, "p": 0.029}, "isotropic_a_MHz": {"HSE06": 552, "DD-PBE0": 562, "r²SCAN": 586, "PBEsol": 538}, "core's_part_of_a_in_HSE06_MHz": -44.5, "axial_b_MHz": {"HSE06": 81.5, "DD-PBE0": 82.6, "r²SCAN": 84.1, "PBEsol": 77.7}, "principal_values_in_HSE06_MHz": [715, 473, 468], "axis_of_b_in_HSE06": "0.55 -0.01 0.83"}, {"nucleus": "⁸⁹Y", "count": 1, "role": "the defect's own and the one with the most spin in HSE06", "place_Å": "0.34 0.83 -0.57", "neighbours": "6 O at 2.08 to 2.97 Å and 1 F at 2.12 Å", "spin_on_each_atom": {"HSE06": 0.312, "DD-PBE0": 0.312, "r²SCAN": 0.311, "PBEsol": 0.291}, "spin_in_its_sphere_in_HSE06": {"s": 0.017, "p": 0.05, "d": 0.335, "f": 0.013}, "isotropic_a_MHz": {"HSE06": -51.4, "DD-PBE0": -52.1, "r²SCAN": -46.5, "PBEsol": -53.0}, "axial_b_MHz": {"HSE06": -6.46, "DD-PBE0": -6.46, "r²SCAN": -6.2, "PBEsol": -6.59}, "principal_values_in_HSE06_MHz": [-64.3, -48.7, -41.2], "axis_of_b_in_HSE06": "0.79 0.53 0.29"}, {"nucleus": "²⁷Al", "count": 1, "place_Å": "-1.92 -0.47 -1.39", "from_the_nearest_atom_with_the_most_spin_Å": 2.73, "neighbours": "5 O at 1.78 to 2.11 Å", "spin_on_each_atom": {"HSE06": 0.3, "DD-PBE0": 0.303, "r²SCAN": 0.3, "PBEsol": 0.277}, "spin_in_its_sphere_in_HSE06": {"s": 0.076, "p": 0.076, "d": 0.022}, "isotropic_a_MHz": {"HSE06": 722, "DD-PBE0": 722, "r²SCAN": 718, "PBEsol": 716}, "axial_b_MHz": {"HSE06": 32.5, "DD-PBE0": 33.1, "r²SCAN": 32.8, "PBEsol": 29.0}, "principal_values_in_HSE06_MHz": [787, 690, 689], "axis_of_b_in_HSE06": "0.78 0.11 0.61", "quadrupole_coupling_eQVzz/h_MHz": {"HSE06": -13.1, "DD-PBE0": -13.5, "r²SCAN": -13.2, "PBEsol": -11.4}, "η_in_HSE06": 0.45}, {"nucleus": "¹⁷O", "count": 1, "place_Å": "-2.54 0.78 0.13", "from_the_nearest_atom_with_the_most_spin_Å": 2.97, "neighbours": "4 Al at 1.87 to 2.07 Å", "spin_on_each_atom": {"HSE06": 0.044, "DD-PBE0": 0.044, "r²SCAN": 0.043, "PBEsol": 0.044}, "spin_in_its_sphere_in_HSE06": {"s": 0.007, "p": 0.02}, "isotropic_a_MHz": {"HSE06": -66.0, "DD-PBE0": -65.4, "r²SCAN": -68.0, "PBEsol": -73.7}, "core's_part_of_a_in_HSE06_MHz": 2.43, "axial_b_MHz": {"HSE06": -4.59, "DD-PBE0": -4.72, "r²SCAN": -4.59, "PBEsol": -4.07}, "principal_values_in_HSE06_MHz": [-75.2, -61.5, -61.4], "axis_of_b_in_HSE06": "0.74 -0.43 -0.51", "quadrupole_coupling_eQVzz/h_MHz": {"HSE06": 2.18, "DD-PBE0": 2.18, "r²SCAN": 2.08, "PBEsol": 2.02}, "η_in_HSE06": 0.49}, {"nucleus": "¹⁷O", "count": 1, "place_Å": "-1.14 -2.01 -2.06", "from_the_nearest_atom_with_the_most_spin_Å": 3.53, "neighbours": "4 Al at 1.85 to 1.96 Å", "spin_on_each_atom": {"HSE06": 0.043, "DD-PBE0": 0.043, "r²SCAN": 0.042, "PBEsol": 0.043}, "spin_in_its_sphere_in_HSE06": {"s": 0.007, "p": 0.018}, "isotropic_a_MHz": {"HSE06": -65.2, "DD-PBE0": -64.3, "r²SCAN": -66.8, "PBEsol": -72.6}, "core's_part_of_a_in_HSE06_MHz": 2.16, "axial_b_MHz": {"HSE06": -4.29, "DD-PBE0": -4.38, "r²SCAN": -4.42, "PBEsol": -3.99}, "principal_values_in_HSE06_MHz": [-73.7, -60.9, -60.8], "axis_of_b_in_HSE06": "0.17 0.82 0.54", "quadrupole_coupling_eQVzz/h_MHz": {"HSE06": 1.83, "DD-PBE0": 1.82, "r²SCAN": 1.73, "PBEsol": 1.73}, "η_in_HSE06": 0.65}, {"nucleus": "¹⁷O", "count": 1, "place_Å": "-1.06 0.91 -2.29", "from_the_nearest_atom_with_the_most_spin_Å": 2.22, "neighbours": "3 Al at 1.77 to 1.91 Å and 1 Y at 2.22 Å", "spin_on_each_atom": {"HSE06": 0.069, "DD-PBE0": 0.07, "r²SCAN": 0.069, "PBEsol": 0.066}, "spin_in_its_sphere_in_HSE06": {"s": 0.006, "p": 0.03}, "isotropic_a_MHz": {"HSE06": -56.9, "DD-PBE0": -57.5, "r²SCAN": -61.4, "PBEsol": -55.4}, "core's_part_of_a_in_HSE06_MHz": 4.68, "axial_b_MHz": {"HSE06": -7.91, "DD-PBE0": -8.0, "r²SCAN": -7.92, "PBEsol": -7.31}, "principal_values_in_HSE06_MHz": [-72.7, -49.1, -48.8], "axis_of_b_in_HSE06": "0.26 0.80 -0.54", "quadrupole_coupling_eQVzz/h_MHz": {"HSE06": 2.7, "DD-PBE0": 2.71, "r²SCAN": 2.62, "PBEsol": 2.58}, "η_in_HSE06": 0.21}, {"nucleus": "²⁷Al", "count": 1, "place_Å": "-1.91 2.32 -2.95", "from_the_nearest_atom_with_the_most_spin_Å": 3.6, "neighbours": "6 O at 1.77 to 2.00 Å", "spin_on_each_atom": {"HSE06": 0.006, "DD-PBE0": 0.006, "r²SCAN": 0.006, "PBEsol": 0.007}, "spin_in_its_sphere_in_HSE06": {"s": 0.003, "p": 0.002, "d": 0.001}, "isotropic_a_MHz": {"HSE06": 30.3, "DD-PBE0": 28.6, "r²SCAN": 31.6, "PBEsol": 39.5}, "axial_b_MHz": {"HSE06": 1.41, "DD-PBE0": 1.42, "r²SCAN": 1.42, "PBEsol": 1.3}, "principal_values_in_HSE06_MHz": [33.1, 29.0, 28.8], "axis_of_b_in_HSE06": "0.69 -0.66 0.30", "quadrupole_coupling_eQVzz/h_MHz": {"HSE06": -7.87, "DD-PBE0": -7.96, "r²SCAN": -7.59, "PBEsol": -7.44}, "η_in_HSE06": 0.22}, {"nucleus": "²⁷Al", "count": 1, "place_Å": "-1.87 -3.25 -3.35", "from_the_nearest_atom_with_the_most_spin_Å": 5.41, "neighbours": "6 O at 1.85 to 1.98 Å", "spin_on_each_atom": {"HSE06": 0.005, "DD-PBE0": 0.005, "r²SCAN": 0.005, "PBEsol": 0.007}, "spin_in_its_sphere_in_HSE06": {"s": 0.002, "p": 0.002, "d": 0.001}, "isotropic_a_MHz": {"HSE06": 22.9, "DD-PBE0": 21.0, "r²SCAN": 24.6, "PBEsol": 34.0}, "axial_b_MHz": {"HSE06": 1.17, "DD-PBE0": 1.16, "r²SCAN": 1.18, "PBEsol": 1.16}, "principal_values_in_HSE06_MHz": [25.3, 21.8, 21.8], "axis_of_b_in_HSE06": "0.38 0.63 0.68", "quadrupole_coupling_eQVzz/h_MHz": {"HSE06": 2.36, "DD-PBE0": 2.39, "r²SCAN": 2.24, "PBEsol": 2.23}, "η_in_HSE06": 0.79}], "agreement_between_methods": {"about": "Each is against HSE06. The overlap is 1 − Σ|s − s′|/Σ(|s| + |s′|) over all atoms, and is 1 where their spins are the same. The counts and the mean are over the shells above that have a principal value of 5 MHz or more in HSE06, and the mean is of the changes' sizes, in the principal value whose axis lies nearest to that of HSE06's largest.", "DD-PBE0": {"overlap_of_the_atoms'_spins": 0.99, "shells_with_the_same_sign_of_a": "8 of 8", "same_strongest_shell": true, "mean_change_in_the_largest_principal_value_percent": 2}, "r²SCAN": {"overlap_of_the_atoms'_spins": 0.99, "shells_with_the_same_sign_of_a": "8 of 8", "same_strongest_shell": true, "mean_change_in_the_largest_principal_value_percent": 5}, "PBEsol": {"overlap_of_the_atoms'_spins": 0.95, "shells_with_the_same_sign_of_a": "8 of 8", "same_strongest_shell": true, "mean_change_in_the_largest_principal_value_percent": 12}}, "host_crystal": {"space_group": "R-3c", "primitive_cell_Å": ["-4.7596 0.0000 0.0000", "2.3798 -4.1219 0.0000", "-2.3798 1.3740 4.3321"], "supercell_matrix": [[-2, -3, -1], [0, 2, -1], [3, 0, -1]], "nearest_image_Å": 12.7}, "run_times": ["a rough start in PBEsol or PBEsol+U, an HSE06 relaxation, and the couplings in HSE06 and then in the three other methods, in VASP (190 atoms): 4,654 s on 16 vCPUs (AMD EPYC)."]}